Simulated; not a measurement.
{"film": "amorphous In–Ga–Zn oxide (In:Ga:Zn = 3:1:1)", "defect": "an oxygen vacancy", "method": "Plane-wave PAW DFT in VASP 6.6.1, with the potentials In_d, Ga_d_GW, Zn, O and H, at 450 eV, in a periodic amorphous cell of about 72 metal atoms, made self-consistent at the one k-point (¼, ¼, ¼). Each run begins with a rough one in PBEsol, which in a charged cell gives a BRMIX warning, as it starts from neutral atoms. Every run is a single point at a structure that r²SCAN relaxed in our DFT code, in a cell that a learned potential had quenched. A defect's structure is a minimum from a search about one site. It needn't be the lowest there, nor its charge the stable one. The cell has one defect for about 100 O, and a uniform background cancels any charge. Its O are matched to the perfect film's by the least movement, which also names any vacant site, and a distance from the defect is from the nearest of that site and its H. r²SCAN and LAK are meta-GGAs, and HSE06 is a screened hybrid. A hyperfine coupling, as ESR or ENDOR sees it, is between the cell's one unpaired electron and a nucleus, with the atoms at rest, scalar relativity and no spin–orbit coupling. It has an isotropic (Fermi contact) part and a dipolar one, and its principal values include both. The core's polarisation is included for O, and left out for the metals. The nuclear g-factors are 5.586 for ¹H, −0.758 for ¹⁷O, 1.231 for ¹¹⁵In, 1.344 for ⁶⁹Ga and 0.350 for ⁶⁷Zn, from PySCF's table. An atom's spin is that within its own sphere, so the atoms' spins add up to less than one, and H's small sphere holds only about 37% of a neutral H atom's. The spread is the share of the atoms over which the spin lies, by the participation ratio of their spins' sizes. The pattern's standard deviation is that in field of all the ESR lines together, resolved splittings included, from the couplings of all the cell's In, Ga and H, taken as those isotopes, over all directions, at a g of 2 and in a much greater field. It isn't one line's width, and where one nucleus gives most of it, ESR may see separate lines. In, Ga and Zn count as bonded to O within 2.65, 2.35 and 2.5 Å, and to H within 2.45, 2.2 and 2.25, and H to O within 1.3.", "film's_making": "The film is modelled by 8 cubic, periodic and stoichiometric cells of 168 atoms, with no surface and no hydrogen of their own. A learned potential cooled each from a melt, at 10 K/ps from 1,900 to 700 K, at no pressure. r²SCAN relaxed the cells to zero pressure, though a cube keeps a shear stress of about 1 GPa, and aged them: it put a vacancy (neutral, and +2) or a proton at each O, or a hydride beside each metal atom, relaxed, undid that and relaxed again, and kept any form that was over 0.04 eV lower with no O–O or metal–metal bond. A wider search can still find lower ones. A sputtered or ALD film isn't made so, and its structure may differ.", "known_errors": "Such a form is almost never the stable one, and many sites have none. Of about 2,100, 99% lay over the mean of the two neighbouring charges in HSE06, and a neutral H atom by 1.7 to 3.2 eV. In eight small radicals in r²SCAN, each element's largest principal values were on average within 3% of those of PySCF with all electrons. In another, whose spin lies in a p orbital of O, r²SCAN's isotropic part there was 50% too large, and HSE06's 4%. At a Zn with spin in its d shell, the core's term that is left out can exceed the isotropic coupling. In six defects' cells in r²SCAN, four k-points moved the largest isotropic coupling by at most 3%, though in three the gap closed, so a larger cell, which wasn't tried, might not hold the electron so. LAK's and HSE06's values are at r²SCAN's structure, and would differ at their own. No second code has repeated a film.", "lab_check": "Against the largest principal values at ten nuclei, of interstitial Zn in ZnSe, H in CaF₂, muonium in MgO and the radicals ZnH, GaO and InO, HSE06's median miss was 5%, with eight within 30%, which passes our bars of 15% and three quarters. r²SCAN's was 5%, and LAK's 6%. But the only Ga and In among them, in GaO and InO, were 46 and 68% too small in HSE06, 30 and 44% in r²SCAN, and 10 and 12% in LAK. We found no measured coupling of a vacancy, or in a film.", "series": "Hyperfine couplings: oxygen vacancies in amorphous In–Ga–Zn oxide (In:Ga:Zn = 3:1:1)", "cell": {"name": "cell 4, site 93", "atoms_with_no_defect": "In42 Ga14 Zn14 O98", "side_Å": 13.01, "film's_density_g/cm³": 6.27}, "charge": "+1", "metals_about_the_vacant_site_in_the_perfect_film": "In3Ga", "atoms_within_4_Å_of_the_defect_or_described_below,_by_their_numbers_in_this_cell,_xyz_in_Å": "the vacant site: 0.00 0.00 0.00; In 3: 1.48 0.08 1.18; Ga 48: 0.60 0.72 -1.74; O 106: -1.03 -1.17 1.62; In 16: -2.19 0.56 1.40; In 41: -0.23 -2.71 0.38; O 76: -0.07 2.38 -1.49; O 128: -0.45 -0.41 -2.75; O 70: 1.54 -2.13 1.52; O 84: 1.76 2.38 0.67; O 99: 2.23 0.08 -2.34; O 149: 1.29 -2.74 -1.21; O 155: -2.02 2.47 0.75; O 135: 3.28 -0.52 0.31; O 140: -3.42 -0.05 -0.26; O 100: -1.82 -2.77 -1.04; O 127: 1.35 0.90 3.09; In 29: -0.16 3.54 0.34; In 27: 1.35 -1.87 -3.10; Zn 61: 2.90 -2.56 -0.16; In 32: -2.20 -2.23 3.10; In 9: -1.30 3.63 -2.75", "electrons": "one more than O²⁻, OH⁻, H⁻ and H₂ need", "spin's_spread": {"r²SCAN": 0.062, "LAK": 0.057, "HSE06": 0.05}, "atom_with_the_most_spin_in_its_sphere": {"r²SCAN": "In 3", "LAK": "In 3", "HSE06": "In 3"}, "nuclei,_which_are_any_H_and_the_atoms_with_the_most_spin_or_contact_density": [{"nucleus": "¹¹⁵In of atom 3", "neighbours": "O at 2.08, 2.09, 2.24 and 2.37 Å; nearest metal Ga at 3.11 Å", "from_the_defect_Å": 1.89, "in_the_perfect_film": "O at 2.06, 2.07, 2.08, 2.23 and 2.34 Å; nearest metal Ga at 3.22 Å", "moved_from_there_Å": 0.19, "spin_in_s,_p_and_d": {"r²SCAN": "0.076 0.066 0.007", "LAK": "0.080 0.074 0.005", "HSE06": "0.092 0.068 0.008"}, "isotropic_coupling_MHz": {"r²SCAN": 2319, "LAK": 2282, "HSE06": 2550}, "principal_values_MHz": {"r²SCAN": [2246, 2251, 2459], "LAK": [2203, 2209, 2434], "HSE06": [2470, 2476, 2703]}}, {"nucleus": "⁶⁹Ga of atom 48", "neighbours": "O at 1.80, 1.85 and 1.85 Å; nearest metal In at 3.02 Å", "from_the_defect_Å": 1.98, "in_the_perfect_film": "O at 1.83, 1.86, 1.87 and 1.90 Å; nearest metal In at 3.02 Å", "moved_from_there_Å": 0.18, "spin_in_s,_p_and_d": {"r²SCAN": "0.024 0.045 0.014", "LAK": "0.024 0.045 0.014", "HSE06": "0.024 0.047 0.014"}, "isotropic_coupling_MHz": {"r²SCAN": 445, "LAK": 447, "HSE06": 431}, "principal_values_MHz": {"r²SCAN": [408, 413, 514], "LAK": [405, 411, 526], "HSE06": [394, 399, 502]}}, {"nucleus": "¹⁷O of atom 84", "neighbours_(and_how_many_O_each_metal_has)": "Ga at 1.90 Å (4 O), In at 2.27 Å (6 O), In at 2.37 Å (4 O), In at 2.40 Å (5 O)", "from_the_defect_Å": 3.03, "in_the_perfect_film": "Ga at 1.88 Å (4 O), In at 2.30 Å (6 O), In at 2.34 Å (5 O), In at 2.38 Å (5 O)", "moved_from_there_Å": 0.04, "spin_in_s,_p_and_d": {"r²SCAN": "0.006 0.058 0.000", "LAK": "0.006 0.060 0.000", "HSE06": "0.007 0.057 0.000"}, "isotropic_coupling_MHz": {"r²SCAN": -53.8, "LAK": -56.0, "HSE06": -57.1}, "principal_values_MHz": {"r²SCAN": [-42.5, -42.7, -76.1], "LAK": [-45.0, -45.4, -77.5], "HSE06": [-45.6, -45.8, -79.8]}}, {"nucleus": "¹⁷O of atom 99", "neighbours_(and_how_many_O_each_metal_has)": "Ga at 1.85 Å (3 O), In at 2.26 Å (6 O), In at 2.35 Å (6 O), In at 2.51 Å (7 O)", "from_the_defect_Å": 3.23, "in_the_perfect_film": "Ga at 1.90 Å (4 O), In at 2.22 Å (6 O), In at 2.32 Å (6 O)", "moved_from_there_Å": 0.11, "spin_in_s,_p_and_d": {"r²SCAN": "0.003 0.041 0.000", "LAK": "0.003 0.044 0.000", "HSE06": "0.003 0.039 0.000"}, "isotropic_coupling_MHz": {"r²SCAN": -24.4, "LAK": -26.3, "HSE06": -23.2}, "principal_values_MHz": {"r²SCAN": [-15.9, -16.2, -40.9], "LAK": [-17.8, -18.4, -42.7], "HSE06": [-15.1, -15.2, -39.3]}}, {"nucleus": "¹¹⁵In of atom 32", "neighbours": "O at 2.06, 2.10, 2.12, 2.17 and 2.30 Å; nearest metal In at 3.23 Å", "from_the_defect_Å": 4.41, "in_the_perfect_film": "O at 2.02, 2.03, 2.10, 2.11 and 2.48 Å; nearest metal In at 3.28 Å", "moved_from_there_Å": 0.21, "spin_in_s,_p_and_d": {"r²SCAN": "0.004 0.003 0.001", "LAK": "0.004 0.003 0.001", "HSE06": "0.004 0.003 0.001"}, "isotropic_coupling_MHz": {"r²SCAN": 113, "LAK": 98, "HSE06": 99}, "principal_values_MHz": {"r²SCAN": [110, 110, 120], "LAK": [94, 95, 105], "HSE06": [96, 96, 106]}}, {"nucleus": "¹¹⁵In of atom 9", "neighbours": "O at 2.06, 2.11, 2.14, 2.16 and 2.20 Å; nearest metal In at 3.20 Å", "from_the_defect_Å": 4.74, "in_the_perfect_film": "O at 2.06, 2.11, 2.13, 2.15 and 2.21 Å; nearest metal In at 3.23 Å", "moved_from_there_Å": 0.02, "spin_in_s,_p_and_d": {"r²SCAN": "0.003 0.001 0.001", "LAK": "0.003 0.001 0.001", "HSE06": "0.003 0.001 0.001"}, "isotropic_coupling_MHz": {"r²SCAN": 88.1, "LAK": 74.2, "HSE06": 74.6}, "principal_values_MHz": {"r²SCAN": [85.6, 86.2, 92.4], "LAK": [71.5, 72.1, 79.0], "HSE06": [72.2, 72.6, 79.2]}}], "ESR_pattern's_standard_deviation_mT": {"whole": {"r²SCAN": 239.4, "LAK": 235.6, "HSE06": 262.9}, "without_the_nucleus_that_adds_most": {"r²SCAN": 25.0, "LAK": 23.1, "HSE06": 22.8}}, "run_times": ["r²SCAN single point with spin, and hyperfine couplings, in VASP (167 atoms): 2,487 s on 16 vCPUs (AMD EPYC).", "LAK single point with spin, and hyperfine couplings, in VASP (167 atoms): 4,029 s on 16 vCPUs (AMD EPYC).", "HSE06 single point with spin, and hyperfine couplings, in VASP (167 atoms): 3,563 s on 32 vCPUs (AMD EPYC)."]}